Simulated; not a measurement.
{"formula": "ScAu3Al2", "space_group": "P6_3/mmc", "property": "plasma frequency and Fermi velocity", "method": {"name": "r²SCAN", "program": "The DFT code and BoltzTraP2 26.3.1", "known_error": "In our tests on 28 metals, its plasma frequencies missed the measured ones by 13% in the median and were mostly too high, most of all in the magnets Fe and FeSn, at 1.7 and 2.6 times the measured."}, "notes": ["BoltzTraP2 interpolated the bands from 108 irreducible k-points. The sums over the Fermi surface are at 300 K, without spin–orbit coupling. The plasma frequency is Drude's, unscreened. All electrons are taken to have one mean free path λ, which isn't calculated. Correlations that make electrons heavier are left out."], "values": {"plasma_frequency_eV": 4.58, "rms_fermi_velocity_1e5_m_per_s": 7.35, "resistivity_times_mean_free_path_1e-16_ohm_m2": 17.5, "lowest_plasma_frequency_eV": 2.28, "highest_plasma_frequency_eV": 5.37, "resistivity_times_mean_free_path_along_best_axis_1e-16_ohm_m2": 12.7, "resistivity_times_mean_free_path_along_worst_axis_1e-16_ohm_m2": 72.5}, "structure": {"cell": {"a": 4.396, "c": 12.6}, "sites": [["Sc", "2b", 0, 0, 0.25], ["Au", "2a", 0, 0, 0], ["Au", "4f", "1/3", "2/3", 0.1379], ["Al", "4f", "1/3", "2/3", 0.5793]], "relaxed_in": "r²SCAN", "starting_structure": "a calculated one from the Alexandria database"}, "ground_state": {"method": "r²SCAN", "program": "dft", "energy_above_hull_meV_per_atom": 60, "magnetic_order": "none"}, "notes_on_the_results": {"notes": ["The plasma frequency is 5.37 eV in the ab plane and 2.28 along c, with a root mean square of 4.58. On their own k-mesh, these sums have 0.26 states per eV and atom at the Fermi level.", "The resistivity times λ is 12.7 × 10⁻¹⁶ Ω m² in the ab plane and 72.5 along c, with a harmonic mean of 17.5."]}, "run_times": {"this_property": ["r²SCAN single point with band energies (12 atoms, 324 k-points, bands at 48 k-points): 18 s on 4 vCPUs (AMD EPYC).", "r²SCAN single point with band energies, 2 runs (12 atoms, 324 k-points): 11 s (bands at 108 k-points) and 20 s (bands at 320 k-points) on 16 vCPUs (AMD EPYC).", "BoltzTraP2, band interpolation and Boltzmann transport, 2 runs (12 atoms, 8 bands): 6 s (48 irreducible k-points) and 6 s (108 irreducible k-points) on 4 vCPUs (AMD EPYC).", "Together these used 10 vCPU-minutes."]}}